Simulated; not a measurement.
{"formula": "Li3Ca2PaS6", "space_group": "C2/m", "property": "band gap", "method": {"name": "HSE06, without phonons or spin–orbit coupling, but for the values that name the coupling", "program": "dft", "known_error": "In our three tests on gaps that end in an empty f level, HSE06 without spin–orbit coupling lay 0 to 1.1 eV above the measured optical gap."}, "notes": ["HSE06's band edges were sought on its k-mesh, at points where the ground state's bands lie at or near their edges, and where its own levels pointed to a narrower gap. So a place that symmetry doesn't fix is usually taken from those bands, and is only rough.", "The change that spin–orbit coupling makes to the gap is from HSE06 made self-consistent with it.", "Coordinates of k are in the reciprocal axes of the conventional cell.", "The remaining notes are on the crystal's structure and ground state.", "Few compounds of Pa have been made, so a missing competing phase is likelier than usual."], "structure": {"cell": {"a": 6.841, "b": 11.918, "c": 6.55, "beta": 110.07}, "sites": [["Li", "2a", 0, 0, 0], ["Li", "4g", 0, 0.346, 0], ["Ca", "4h", 0, 0.168, 0.5], ["Pa", "2d", 0, 0.5, 0.5], ["S", "4i", 0.2634, 0, 0.7461], ["S", "8j", 0.2394, 0.3429, 0.7519]], "relaxed_in": "r²SCAN", "starting_structure": "a calculated one from the Alexandria database"}, "values": {"band_gap_eV": 3.38, "gap_type": "indirect, but nearly direct", "valence_top_at": "near k = (0.22, 0.44, −0.21)", "conduction_bottom_at": "zone-boundary point k = (0, 1, 0.5)", "least_direct_gap_eV": 3.4, "least_direct_gap_at": "near k = (0.04, 1, −0.45)", "band_gap_with_spin_orbit_eV": 3.33, "least_direct_gap_with_spin_orbit_eV": 3.34}, "ground_state": {"method": "r²SCAN", "program": "dft", "energy_above_hull_meV_per_atom": 0, "band_gap_eV": 2.37, "band_gap_with_spin_orbit_eV": 2.27, "magnetic_order": "none"}, "run_times": {"this_property": ["HSE06 single point with band energies, 2 runs (12 atoms): 35 s (20 k-points, bands at 4 k-points) and 2.3 min (36 k-points, bands at 10 k-points) on 16 vCPUs (Intel Xeon).", "HSE06+SOC single point with band energies (12 atoms, 20 k-points, bands at 4 k-points): 3.6 min on 16 vCPUs (AMD EPYC).", "Together these used 1.7 vCPU-hours."]}}